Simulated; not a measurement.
{"material": "amorphous SiO₂/largely crystalline HfO₂ with an oxide layer of 50% Al and 50% Y", "family": "dipole layers between amorphous silica and largely crystalline hafnia", "design": {"dopant": "Y", "codopant": "Al", "share": 50}, "added_cations_1e14_per_cm2": {"Al": 3.63, "Y": 3.63}, "method": "Learned potentials made this structure. NEP89 quenched the two films, and PET-MAD relaxed them, and then, with every mass set to 25 u, melted the middle of the stack at 5000 K, held it at 3200 K for 4.5 ps, cooled it to 1400 K in 9 ps and then to 100 K, and relaxed it. r²SCAN at 500 eV (PAW, Γ point, dipole correction) then relaxed it for up to 12 steps, towards 0.12 eV/Å. Atoms tagged 0 stayed where the potentials put them, and those tagged 2 moved as one body. The undoped stacks' and crystalline oxides' values were calculated beforehand in the DFT code, with the same PAW files. A threshold shift is the vacuum step of a blank, which is the same stack with a layer of HfO₂, less this stack's.", "check_against_measurements": "This method missed its check: for six elements, differences between mean shifts were 0.32 V off, where 0.25 was allowed and predicting no change gives 0.44. That supports a large change's direction, and not its size. The other quantities are unchecked. Measured with Al alone, in other stacks: +40 mV for each 10¹⁴/cm² (Suarez-Segovia et al., IEEE Electron Device Letters), and +0.12 V for 0.56 nm of its oxide (Zheng et al., IEEE Transactions on Electron Devices, 2022). Measured with Y alone, in other stacks: −0.14 V for 0.1 nm of its oxide, and −0.22 V for 0.7 nm (Zheng et al., IEEE Transactions on Electron Devices, 2022).", "limits": "There is no silicon channel, gate metal or fixed charge, and the layer was put at the interface by hand. The potentials have no explicit long-range electrostatics. PET-MAD's energies favour large dipoles more than r²SCAN's do, so it probably exaggerates differences between layers. The slab's free faces can set its gap. The melt's height is fixed by an assumed volume for each oxide, which the added thickness mostly repeats.", "note": "This is one small glass. Its step scatters from glass to glass by 0.6 to 1.2 V, depending on the layer, so only the mean of many is a prediction. A state's shares are as the DFT code divides it among the atoms, and another division would give other shares.", "zero_of_the_shifts": "The blank only adds HfO₂ to HfO₂, which should shift nothing, yet its vacuum step lies 0.26 ± 0.05 V from that of the stack with no layer, for an unknown cause. So the zero of these shifts is unsure by about that much, and those from the blank were mostly more negative than the measured ones. This layer's mean shift is negative from the blank and positive from the stack with no layer, so the calculation doesn't show which way it moves a threshold.", "threshold_shift_of_all_cells_V": {"mean": -0.181, "standard_error": 0.07, "cells": 128, "mean_from_the_stack_with_no_layer": 0.084}, "r2SCAN": {"vacuum_step_hafnia_less_silica_eV": -0.395, "slab_gap_eV": 3.951, "highest_filled_state_shares": {"Si": 0.0, "O": 0.94, "Hf": 0.05, "Al": 0.01, "Y": 0.0}, "lowest_empty_state_shares": {"Si": 0.0, "O": 0.4, "Hf": 0.6, "Al": 0.0, "Y": 0.0}, "threshold_shift_V": -1.522, "largest_force_left_eV_per_angstrom": 0.096, "dopants": {"Al": {"effective_coordination_number": 3.8, "oxygen_bond_angstrom": 1.749, "share_of_its_oxygens_on_Si": 0.29, "share_of_its_oxygens_on_Hf": 0.43}, "Y": {"effective_coordination_number": 4.42, "oxygen_bond_angstrom": 2.219, "share_of_its_oxygens_on_Si": 0.11, "share_of_its_oxygens_on_Hf": 0.78}}, "Si_O_Si_bridges": 46, "oxygens_on_one_Si": 4, "O_O_bonds": 0}, "structure_from_the_learned_potentials": {"cell_angstrom": [10.5, 10.5, 29.0], "elements": "Si Si O O Si O Si O O O O O Si O O O Si O O O O Si O O Si O O O O O Si O O O O O O Si O O Si O O O Si O O O O O O Si O Si O O O Si O Si Si O Si Si Si Si Si O Si O Si O O O O Hf O Hf O O Hf O O Hf Hf Hf O Hf Hf O Hf O O O O O O O O Hf Hf O O O Hf Hf O Hf O O O O O Hf O O Hf Hf O O O Hf O O O O O Hf O O O Hf Hf O O O O Hf Hf Hf O O O O O O O O Al Al Y O O O O O O Al Y Al O Y O Y", "tags": "11101100101010010100111100111001100011101110011100100000011110100000011022212222111112112111122221212221221222112112221111211121112221221121212111111111111111111111", "positions_angstrom": [[0.751, 7.207, 12.888], [10.077, 4.652, 11.389], [9.315, 7.721, 10.114], [8.092, 8.083, 7.829], [0.215, 2.872, 9.125], [8.346, 7.707, 12.742], [3.524, 4.917, 7.855], [3.116, 3.634, 6.91], [1.783, 9.749, 10.583], [4.098, 6.416, 5.363], [4.242, 3.125, 11.477], [0.769, 2.7, 5.934], [1.462, 9.869, 12.209], [2.774, 8.664, 6.333], [2.64, 6.227, 7.496], [7.713, 1.431, 9.736], [5.498, 5.743, 5.995], [0.297, 4.268, 9.968], [1.29, 6.825, 5.407], [4.812, 10.078, 5.927], [3.903, 8.294, 10.446], [4.514, 4.522, 10.653], [0.137, 5.997, 11.982], [3.901, 0.453, 10.869], [6.309, 0.128, 6.121], [5.06, 5.32, 7.502], [4.704, 7.981, 13.006], [4.312, 5.831, 11.539], [3.47, 4.561, 9.418], [6.863, 2.955, 7.564], [2.055, 2.389, 6.89], [5.217, 2.024, 9.369], [2.323, 7.189, 12.394], [10.346, 6.828, 7.748], [1.585, 2.335, 8.448], [8.13, 5.674, 8.842], [0.872, 0.901, 12.459], [7.535, 0.686, 11.161], [6.152, 1.24, 11.784], [6.619, 6.899, 5.939], [10.226, 1.808, 11.827], [10.277, 1.766, 10.226], [6.942, 6.952, 10.746], [3.594, 10.123, 8.362], [2.75, 7.057, 6.102], [8.464, 4.707, 11.227], [6.073, 4.512, 10.185], [7.605, 9.585, 11.055], [6.418, 1.572, 5.362], [9.166, 7.465, 5.507], [8.701, 1.261, 12.245], [3.431, 10.082, 6.756], [10.021, 4.987, 5.997], [7.791, 7.989, 6.222], [2.642, 0.963, 6.392], [6.151, 4.342, 5.388], [6.517, 0.387, 7.706], [3.816, 7.345, 11.8], [0.32, 8.741, 12.479], [3.295, 9.748, 9.964], [4.853, 1.722, 10.924], [9.66, 3.036, 7.917], [7.368, 5.452, 10.262], [9.029, 7.041, 8.668], [10.364, 6.546, 6.137], [6.956, 3.012, 5.931], [6.589, 1.735, 8.592], [8.534, 3.008, 5.535], [9.867, 3.431, 6.342], [10.442, 3.341, 12.382], [8.127, 8.018, 11.214], [7.341, 9.453, 5.669], [5.969, 7.476, 23.632], [8.361, 9.224, 21.625], [3.161, 0.475, 23.579], [5.53, 2.28, 19.052], [5.64, 2.225, 21.821], [9.778, 0.471, 22.11], [5.968, 0.476, 23.632], [3.112, 9.226, 21.623], [0.144, 4.428, 17.971], [0.475, 6.88, 14.425], [4.273, 3.62, 19.982], [2.434, 2.285, 19.526], [10.442, 1.216, 16.734], [7.112, 9.224, 23.209], [7.134, 7.192, 19.52], [8.716, 2.097, 19.473], [4.527, 7.475, 22.105], [0.751, 6.192, 17.132], [3.667, 9.343, 19.394], [1.804, 1.014, 15.987], [8.816, 5.495, 17.874], [5.64, 5.724, 21.82], [3.111, 2.226, 21.623], [0.719, 0.472, 23.635], [3.111, 5.728, 21.623], [3.578, 2.244, 17.851], [8.409, 3.976, 23.584], [7.832, 5.384, 19.603], [1.864, 5.722, 23.21], [5.968, 3.976, 23.634], [0.389, 9.224, 21.822], [1.762, 4.34, 19.243], [7.114, 5.724, 23.21], [1.864, 2.223, 23.21], [7.044, 3.549, 19.635], [7.113, 2.224, 23.21], [0.719, 3.973, 23.638], [3.16, 3.975, 23.578], [3.806, 5.802, 17.772], [4.269, 7.438, 20.086], [8.361, 2.226, 21.626], [2.875, 6.14, 19.369], [4.365, 0.748, 20.004], [3.161, 7.475, 23.581], [9.776, 7.473, 22.11], [4.528, 3.976, 22.106], [5.678, 9.185, 18.912], [9.54, 4.056, 19.935], [2.383, 4.801, 15.187], [3.779, 0.862, 16.191], [0.389, 5.723, 21.823], [5.993, 3.416, 17.292], [7.324, 2.486, 14.813], [1.966, 7.99, 19.185], [0.388, 2.223, 21.825], [5.976, 9.35, 16.951], [7.056, 0.911, 19.597], [7.928, 9.387, 17.747], [0.72, 7.473, 23.635], [1.865, 9.222, 23.209], [9.777, 3.972, 22.111], [1.956, 0.242, 19.545], [8.41, 7.475, 23.585], [8.41, 0.474, 23.583], [9.573, 0.287, 20.026], [7.54, 9.203, 19.666], [4.528, 0.476, 22.107], [0.468, 9.38, 19.248], [5.639, 9.226, 21.819], [9.945, 1.402, 14.806], [8.361, 5.727, 21.625], [0.398, 2.202, 18.628], [7.634, 10.196, 14.484], [9.587, 7.949, 19.693], [5.878, 0.916, 16.965], [8.527, 1.992, 17.431], [8.313, 1.229, 14.213], [1.726, 6.399, 15.612], [1.591, 2.864, 14.614], [4.81, 9.732, 15.12], [6.967, 7.759, 16.022], [2.639, 9.785, 13.278], [3.768, 2.485, 15.037], [10.495, 9.706, 17.378], [2.968, 7.568, 15.37], [3.597, 8.711, 14.292], [6.752, 8.44, 13.977], [7.016, 2.257, 16.467], [3.792, 9.706, 17.448], [4.197, 4.264, 16.382], [0.361, 3.339, 16.346], [9.037, 7.593, 17.119]]}, "structure_after_r2SCAN": {"cell_angstrom": [10.5, 10.5, 29.0], "elements": "Si Si O O Si O Si O O O O O Si O O O Si O O O O Si O O Si O O O O O Si O O O O O O Si O O Si O O O Si O O O O O O Si O Si O O O Si O Si Si O Si Si Si Si Si O Si O Si O O O O Hf O Hf O O Hf O O Hf Hf Hf O Hf Hf O Hf O O O O O O O O Hf Hf O O O Hf Hf O Hf O O O O O Hf O O Hf Hf O O O Hf O O O O O Hf O O O Hf Hf O O O O Hf Hf Hf O O O O O O O O Al Al Y O O O O O O Al Y Al O Y O Y", "tags": "11101100101010010100111100111001100011101110011100100000011110100000011022212222111112112111122221212221221222112112221111211121112221221121212111111111111111111111", "positions_angstrom": [[0.759, 7.248, 12.895], [10.084, 4.676, 11.387], [9.324, 7.727, 10.106], [8.092, 8.083, 7.829], [0.221, 2.899, 9.123], [8.36, 7.741, 12.737], [3.524, 4.917, 7.855], [3.116, 3.634, 6.91], [1.766, 9.744, 10.506], [4.098, 6.416, 5.363], [4.229, 3.122, 11.459], [0.769, 2.7, 5.934], [1.448, 9.881, 12.129], [2.774, 8.664, 6.333], [2.64, 6.227, 7.496], [7.723, 1.433, 9.715], [5.498, 5.743, 5.995], [0.304, 4.306, 9.956], [1.29, 6.825, 5.407], [4.812, 10.078, 5.927], [3.9, 8.282, 10.414], [4.515, 4.525, 10.657], [0.126, 5.997, 12.046], [3.898, 0.441, 10.852], [6.309, 0.128, 6.121], [5.06, 5.32, 7.502], [4.714, 8.022, 12.957], [4.309, 5.832, 11.546], [3.474, 4.567, 9.416], [6.863, 2.955, 7.564], [2.055, 2.389, 6.89], [5.217, 2.021, 9.364], [2.31, 7.194, 12.345], [10.346, 6.828, 7.748], [1.585, 2.335, 8.448], [8.13, 5.674, 8.842], [0.883, 0.905, 12.369], [7.534, 0.695, 11.137], [6.15, 1.236, 11.761], [6.619, 6.899, 5.939], [10.228, 1.826, 11.811], [10.262, 1.802, 10.209], [6.956, 6.957, 10.742], [3.594, 10.123, 8.362], [2.75, 7.057, 6.102], [8.473, 4.714, 11.221], [6.073, 4.516, 10.188], [7.597, 9.59, 11.054], [6.418, 1.572, 5.362], [9.166, 7.465, 5.507], [8.703, 1.277, 12.191], [3.431, 10.082, 6.756], [10.021, 4.987, 5.997], [7.791, 7.989, 6.222], [2.642, 0.963, 6.392], [6.151, 4.342, 5.388], [6.517, 0.387, 7.706], [3.812, 7.354, 11.784], [0.311, 8.758, 12.423], [3.293, 9.736, 9.948], [4.839, 1.716, 10.917], [9.66, 3.036, 7.917], [7.37, 5.454, 10.266], [9.029, 7.041, 8.668], [10.364, 6.546, 6.137], [6.956, 3.012, 5.931], [6.589, 1.735, 8.592], [8.534, 3.008, 5.535], [9.867, 3.431, 6.342], [10.462, 3.358, 12.352], [8.139, 8.022, 11.208], [7.341, 9.453, 5.669], [5.982, 7.785, 23.389], [8.374, 9.534, 21.382], [3.174, 0.784, 23.336], [5.58, 2.611, 18.813], [5.653, 2.535, 21.578], [9.791, 0.781, 21.867], [5.981, 0.785, 23.389], [3.124, 9.536, 21.379], [0.262, 4.614, 17.815], [0.525, 7.018, 14.456], [4.342, 3.892, 19.749], [2.528, 2.538, 19.324], [10.492, 1.426, 16.563], [7.125, 9.534, 22.966], [7.383, 7.521, 18.9], [8.77, 2.405, 19.246], [4.54, 7.785, 21.862], [1.209, 6.301, 17.226], [3.694, 9.619, 19.168], [1.851, 1.279, 15.817], [8.998, 5.73, 17.628], [5.653, 6.034, 21.577], [3.124, 2.536, 21.38], [0.732, 0.781, 23.392], [3.124, 6.038, 21.38], [3.648, 2.553, 17.593], [8.422, 4.285, 23.341], [7.95, 5.688, 19.329], [1.877, 6.032, 22.967], [5.981, 4.286, 23.391], [0.402, 9.533, 21.579], [1.851, 4.529, 19.133], [7.127, 6.034, 22.967], [1.877, 2.532, 22.967], [7.119, 3.877, 19.359], [7.126, 2.533, 22.967], [0.732, 4.282, 23.395], [3.172, 4.284, 23.335], [3.982, 5.985, 17.567], [4.268, 7.711, 19.826], [8.374, 2.536, 21.383], [2.866, 6.393, 19.018], [4.37, 1.079, 19.744], [3.174, 7.785, 23.338], [9.789, 7.782, 21.867], [4.541, 4.285, 21.863], [5.722, 9.499, 18.745], [9.606, 4.348, 19.713], [2.464, 5.024, 14.977], [3.823, 1.151, 15.988], [0.402, 6.032, 21.58], [6.088, 3.717, 17.036], [7.368, 2.665, 14.579], [2.031, 8.314, 18.898], [0.401, 2.533, 21.582], [6.0, 9.659, 16.757], [7.08, 1.233, 19.382], [7.942, 9.802, 17.524], [0.733, 7.782, 23.392], [1.878, 9.531, 22.966], [9.79, 4.282, 21.868], [1.978, 0.514, 19.317], [8.423, 7.785, 23.342], [8.423, 0.783, 23.34], [9.56, 0.563, 19.775], [7.564, 9.637, 19.436], [4.541, 0.786, 21.864], [0.517, 9.624, 19.073], [5.652, 9.535, 21.576], [9.983, 1.557, 14.634], [8.374, 6.036, 21.382], [0.419, 2.466, 18.425], [7.669, 10.331, 14.5], [9.706, 8.177, 19.603], [5.908, 1.22, 16.741], [8.574, 2.26, 17.209], [8.341, 1.344, 14.131], [1.858, 6.577, 15.572], [1.629, 3.109, 14.44], [4.868, 9.964, 14.899], [6.921, 7.984, 15.908], [2.651, 9.817, 13.155], [3.818, 2.707, 14.766], [10.505, 9.943, 17.207], [3.063, 7.764, 15.327], [3.655, 8.868, 14.21], [6.753, 8.611, 13.877], [7.074, 2.526, 16.247], [3.864, 9.979, 17.218], [4.296, 4.509, 16.111], [0.413, 3.581, 16.142], [8.857, 7.884, 17.037]]}, "run_times": ["melt and quench of 2 cells with the learned potential PET-MAD, 64 runs (164 atoms): 1,967 to 5,320 s each on 4 vCPUs (AMD EPYC, Intel Xeon).", "r²SCAN relaxation, 128 runs (164 atoms): 101 to 835 s each on 16 vCPUs (AMD EPYC, Intel Xeon).", "HSE06 single point, 4 runs (164 atoms): 487 to 615 s each on 16 vCPUs (AMD EPYC)."]}